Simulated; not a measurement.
{"formula": "BN", "space_group": "P6_3/mmc", "property": "point defect", "of": {"defect": "interstitial H"}, "method": {"name": "r²SCAN+rVV10 supercell at one k-point, searched from several starting structures in PBEsol, corrected for its size, and set against HSE06's band edges", "program": "VASP 6.6.1, with our DFT code for the band edges and the permittivity, and pydefect 0.10.1 for the correction", "known_error": "This sort of defect wasn't checked systematically, but donors' levels deeper than 0.1 eV were 0.4 eV from measured ones on average, and anion vacancies' 0.6 eV; formation energies were 0.5 eV off for Schottky and Frenkel pairs, nearly all in halides, and a like calculation of neutral oxygen vacancies was 0.8 eV off."}, "notes": ["Charges from +1 to −1 were calculated, in a supercell of 80 atoms whose images lie 9.6 Å apart. There, at one mean-value k-point, away from Γ, VASP relaxed seven defect structures with PBEsol, and then, with r²SCAN+rVV10, the best at each charge that the defect held. A relaxation stops, often at its first step in the second functional, once it is predicted to gain under 4 meV more in the first or 8 meV in the second, and that gain is counted. One that runs out of steps may have up to 50 meV left. The size correction (after Kumagai and Oba) uses a static permittivity of 2.6 to 6.0 by axis.", "Only the nearest neighbours are listed, so longer bonds may be left out.", "The remaining notes are on the crystal's structure and ground state.", "The gap in r²SCAN+rVV10 is typically 20 to 30% too narrow, by our tests."], "caution": "Some of these results are doubtful; see the notes after them.", "values": {"stable_charges": null, "transition_levels": null, "formation_energy_with_fermi_level_at_valence_band_top_eV": null, "formation_energy_with_fermi_level_in_mid_gap_eV": null}, "structure": {"cell": {"a": 2.499, "c": 7.006}, "sites": [["B", "2c", "1/3", "2/3", 0.25], ["N", "2b", 0, 0, 0.25]], "relaxed_in": "r²SCAN+rVV10", "starting_structure": "a calculated one from the Materials Project"}, "ground_state": {"method": "r²SCAN+rVV10", "program": "our DFT code", "energy_above_hull_meV_per_atom": 14, "magnetic_order": "none"}, "notes_on_the_results": {"notes": ["The band edges are HSE06's, by our DFT code, 4.8 eV apart. Aligned by the mean electrostatic potential, HSE06's valence-band top lies 0.51 eV below r²SCAN+rVV10's, and its conduction-band bottom 0.26 eV above r²SCAN+rVV10's, whose gap is 3.99 eV with the supercell's settings. Unless it is said below, a deep level stays put while those edges move, so its depth changes by that edge's shift.", "The defect's levels aren't settled, since at a charge of +1 the whole cell rearranged. Started from the same rearrangement, the perfect supercell falls by 0.61 eV in PBEsol, so at the search's rough settings the crystal itself isn't stable.", "The study goes on without counting those runs of the defect, so none of the numbers below is settled. As the Fermi level rises through the gap, the defect's charge goes from +1 to −1. (+1/−1) lies 2.50 eV above the valence-band top and 2.27 eV below the conduction-band bottom. It takes more than one electron at once (negative U), and there the charge 0 lies 0.50 eV higher.", "At a charge of +1, it has 1 N at 1.08 Å. At a charge of −1, it has 1 B at 1.24 Å.", "Formation energy, not settled: 2.52 eV with the Fermi level in mid-gap (0.13 eV at the valence-band top and 0.37 eV at the conduction-band bottom), under the conditions of growth that favour the defect most, with a chemical potential, counted from the element at 0 K, of −0.71 eV for H, in equilibrium with H₂ gas at 1000 K and 1 bar. From H₂ gas at 1000 K and 1 bar, whatever else that would form, H⁺ costs 0.13 eV with the Fermi level at the valence-band top.", "At a charge of +1 at least one starting structure didn't settle, or rearranged the whole cell, and is left out.", "These further numbers aren't settled. Another state at a charge of +1 isn't counted, since the whole cell rearranged. If it is counted, then by r²SCAN+rVV10's own states, at +1, 0 and −1, (+1/−1) lies 1.96 eV below the conduction-band bottom. A rearranged cell's energy may include the 0.61 eV that the perfect supercell gains too. The formation energy in mid-gap is then 1.90 eV, under the conditions of growth that favour the defect most. From H₂ gas at 1000 K and 1 bar, the state at a charge of +1 in which the whole cell rearranged costs −0.48 eV with the Fermi level at the valence-band top.", "The remaining notes are on the crystal's structure and ground state.", "The crystal lies 14 meV per atom above another structure of this formula, a measured one (COD 9008997) in space group P6_3/mmc too but with its atoms arranged differently."]}, "run_times": {"this_property": ["Our DFT code, r²SCAN single point, 2 runs (4 atoms): 4 s (324 k-points) and 4 s (1,350 k-points) on 4 vCPUs (AMD EPYC).", "Our DFT code, r²SCAN single point with band energies, 4 runs (4 atoms): from 4 s (324 k-points, bands at 154 k-points) to 4 s (576 k-points, bands at 4 k-points) on 4 vCPUs (AMD EPYC), summing to 16 s.", "Our DFT code, HSE06 single point with band energies (4 atoms, 192 k-points, bands at 3 k-points): 6 s on 16 vCPUs (AMD EPYC).", "Our DFT code, r²SCAN DFPT Γ-point phonons, permittivity and Born charges with their ground state (4 atoms, 324 k-points, 324-point k-mesh for the density and further k-points of its own for the field's response): 9 s on 4 vCPUs (AMD EPYC).", "pydefect, finite-size charge corrections, 8 runs: 2 s each on 4 vCPUs (AMD EPYC), summing to 16 s.", "Its runs, timed or not, include those on the perfect crystal, and any on an element, but not those behind its hull of competing phases."]}}